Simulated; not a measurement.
{"formula": "C14H19ClO", "space_group": "P2_1/m", "property": "orbital make-up of the electronic states", "method": {"name": "r²SCAN+rVV10, with Löwdin's projections of the states", "program": "our DFT code", "known_error": "In our tests on 61 crystals, our DFT code and VASP agreed within 0.05 eV on a centre and 1 point on a share nine times in ten, but another choice of orbitals often changes a share by 10 to 60% of itself, and typically moves a centre by 0.1 eV, or by 0.3 for an early metal's d and 0.7 for a metal's p."}, "notes": ["Our DFT code projects the states on free atoms' orbitals, made orthogonal by Löwdin's method, and our own script averages over energy, so counts and shares are approximate.", "A shell's centre is the mean energy of the middle 80% of its filled states, over all its element's atoms, and its marks are the means around their 10% and 90% points. Its count includes its share of the bonds, so a formally empty shell has one too.", "Energies are from the valence-band top, and states are counted down to −12 eV. A shell may have gaps between its marks, so its centre is a mean and needn't be a level. Weight in a distant band can pull a mark far out, and the centre too.", "The shares of the highest filled and the lowest empty state are means over any states that are degenerate with them. Those within 0.3 eV can differ, since a flatter band nearby can outweigh that state.", "The rest of the states lies in shells that aren't named, such as most elements' outer s, or in no orbital, as between the atoms.", "The remaining notes are on the crystal's structure and ground state.", "In a crystal of molecules, the gap in r²SCAN+rVV10 was typically 35 to 45% narrower than by G₀W₀ in our tests."], "caution": "Some of these results are doubtful; see the notes after them.", "values": {"filled_shells": {"C 2p": {"electrons_per_atom": 2.9, "centre_eV": -4.13, "lower_mark_eV": -8.3, "upper_mark_eV": -1.0}, "H 1s": {"electrons_per_atom": 0.7, "centre_eV": -4.87, "lower_mark_eV": -10.6, "upper_mark_eV": -2.1}, "O 2p": {"electrons_per_atom": 4.6, "centre_eV": -2.8, "lower_mark_eV": -6.3, "upper_mark_eV": 0.0}, "Cl 3p": {"electrons_per_atom": 5.2, "centre_eV": -2.29, "lower_mark_eV": -5.3, "upper_mark_eV": -1.2}}, "shares_within_0.3_eV_of_the_valence_band_top_percent": {"O 2p": 48, "C 2p": 46, "H 1s": 2, "Cl 3p": 1, "the rest": 3}, "shares_within_0.3_eV_of_the_conduction_band_bottom_percent": {"C 2p": 71, "O 2p": 21, "H 1s": 5, "the rest": 4}, "shares_of_the_highest_filled_state_percent": {"O 2p": 69, "C 2p": 25, "H 1s": 2, "Cl 3p": 1, "the rest": 4}, "shares_of_the_lowest_empty_state_percent": {"C 2p": 68, "O 2p": 22, "H 1s": 5, "the rest": 4}}, "structure": {"cell": {"a": 8.175, "b": 6.857, "c": 11.128, "beta": 100.64}, "sites": [["C", "2e", 0.0208, 0.25, 0.4925], ["C", "2e", 0.024, 0.25, 0.149], ["C", "2e", 0.1014, 0.25, 0.2832], ["C", "2e", 0.5291, 0.25, 0.811], ["C", "2e", 0.6059, 0.25, 0.9469], ["C", "2e", 0.6082, 0.25, 0.6023], ["C", "2e", 0.6597, 0.25, 0.7296], ["C", "2e", 0.7229, 0.25, 0.525], ["C", "2e", 0.8307, 0.25, 0.7764], ["C", "2e", 0.894, 0.25, 0.5723], ["C", "2e", 0.946, 0.25, 0.6992], ["C", "2e", 0.961, 0.25, 0.3558], ["C", "4f", 0.4202, 0.0668, 0.7826], ["H", "2e", 0.0784, 0.25, 0.7363], ["H", "2e", 0.4765, 0.25, 0.5628], ["H", "2e", 0.5068, 0.25, 1.0006], ["H", "2e", 0.6779, 0.25, 0.4272], ["H", "2e", 0.8756, 0.25, 0.8742], ["H", "4f", 0.0512, 0.6201, 0.8771], ["H", "4f", 0.1198, 0.6226, 0.6677], ["H", "4f", 0.18, 0.1217, 0.3059], ["H", "4f", 0.318, 0.6204, 0.028], ["H", "4f", 0.3267, 0.0637, 0.8414], ["H", "4f", 0.3559, 0.0665, 0.6876], ["H", "4f", 0.4959, 0.5651, 0.8004], ["O", "2e", 0.1695, 0.25, 0.536], ["Cl", "2e", 0.1793, 0.25, 0.0519]], "relaxed_in": "r²SCAN+rVV10", "starting_structure": "a measured one from the Crystallography Open Database"}, "ground_state": {"method": "r²SCAN+rVV10", "program": "our DFT code", "energy_above_hull_meV_per_atom": 111, "magnetic_order": "none"}, "notes_on_the_results": {"notes": ["What a shell has below the lowest energy that is counted, as in the 2s bands of N, O and F, is left out, so its count can be short. That limit may run through a band here, so the marks and centres of H 1s may depend on it.", "The remaining notes are on the crystal's structure and ground state.", "Its volume ends 9% smaller than in the measured structure from which it began. The calculation leaves out thermal and zero-point expansion."]}, "run_times": {"this_property": ["Our DFT code, r²SCAN+rVV10 single point with density of states (70 atoms, 36 k-points, 280-point k-mesh for the density of states): 79 s on 16 vCPUs (AMD EPYC)."]}}